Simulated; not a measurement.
{"formula": "BaSbO2Cl", "space_group": "Cmcm", "property": "band gap under pressure", "method": {"name": "r²SCAN, from cells of slightly less and more volume with the shape and atoms relaxed, at 0 K", "program": "dft", "known_error": "In our tests of r²SCAN on nine mostly stiff crystals without moments, the gap's dE/d ln V was on average 1.0 eV from the measured one and its dE/dP 7 meV per GPa, though a soft crystal's error per GPa can be many times that."}, "notes": ["The slopes leave out spin–orbit coupling, which can change them.", "The remaining notes are on the crystal's structure and ground state.", "The gap in r²SCAN is typically 20 to 30% too narrow, by our tests."], "values": {"gap_slope_with_pressure_meV_per_GPa": 38.0, "gap_slope_with_log_volume_eV": -1.63, "least_direct_gap_slope_with_log_volume_eV": -1.86, "hydrostatic_bulk_modulus_GPa": 42.8}, "structure": {"cell": {"a": 5.88, "b": 12.924, "c": 5.544}, "sites": [["Ba", "4c", 0, 0.1278, 0.25], ["Sb", "4c", 0, 0.4311, 0.25], ["O", "8e", 0.2837, 0, 0], ["Cl", "4c", 0, 0.7518, 0.25]], "relaxed_in": "r²SCAN", "starting_structure": "a measured one from the Crystallography Open Database"}, "ground_state": {"method": "r²SCAN", "program": "dft", "energy_above_hull_meV_per_atom": 0, "band_gap_eV": 3.34, "band_gap_with_spin_orbit_eV": 3.32, "magnetic_order": "none"}, "notes_on_the_results": {"notes": ["With 2% less and more volume (steps of 0.02 in ln V), and the shape and atoms relaxed, the pressure changes by +0.91 and −0.80 GPa, which is a bulk modulus of 42.8 GPa. Each 1% of volume changes a by 0.19%, b by 0.71% and c by 0.10%.", "The r²SCAN gap changes by +32 meV when squeezed and by −33 meV when stretched, so dE/d ln V is −1.63 eV and dE/dP is 38.0 meV per GPa.", "The least direct gap changes by +37 meV when squeezed and by −37 meV when stretched, so its dE/d ln V is −1.86 eV and its dE/dP is 43.5 meV per GPa."]}, "run_times": {"this_property": ["r²SCAN relaxation in a fixed cell, 6 runs (10 atoms, 200 k-points): from 9 s to 10 s (both of those: 3 steps) on 16 vCPUs (AMD EPYC), summing to 59 s.", "r²SCAN single point with band energies, 3 runs (10 atoms, 48 k-points, bands at 38 k-points): 10 to 15 s each on 4 vCPUs (AMD EPYC), summing to 39 s.", "Together these used 18 vCPU-minutes."]}}